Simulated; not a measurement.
{"formula": "ZnO", "space_group": "F-43m", "property": "core-level binding energy in X-ray photoemission", "of": {"line": "O 1s"}, "method": {"name": "HSE06 without the valence electrons' spin–orbit coupling, with a core electron taken out of one atom in a supercell of 54 atoms, and the valence electrons relaxed (ΔSCF)", "program": "dft", "known_error": "In our tests without moments, this calculation in HSE06 missed 25 measured lines of B to Ti by 0.45 eV on average, mostly on the low side."}, "notes": ["The hole leaves the supercell charged. The DFT code adds 0.54 eV for its periodic images, with the electrons' permittivity of 4.5 that it gives in r²SCAN.", "Counted from the valence band's top, an energy tells as much of that top as of the atom's charge, and a spectrum that is counted from the Fermi level would lie higher.", "The energies are the calculation's own, with no measured line to set their scale. In the supercell, the DFT code's search for a lower state of the electrons was off. Satellites, vibrations and surfaces are left out.", "The remaining notes are on the crystal's structure and ground state.", "A real form can lie above another if it is made at high pressure or temperature. DFT can also misrank two forms, as r²SCAN puts rutile above anatase, and hcp Co above bcc.", "The gap of an oxide of Zn, Cd, In or tetravalent Sn in r²SCAN is often half the real one."], "caution": "The crystal's structure or ground state is in some doubt; see the notes after the results.", "structure": {"cell": {"a": 4.553}, "sites": [["Zn", "4a", 0, 0, 0], ["O", "4c", 0.25, 0.25, 0.25]], "relaxed_in": "r²SCAN", "starting_structure": "a calculated one from the Materials Project"}, "values": {"binding_energy_from_the_valence_band_top_eV": 527.35, "counted_from": "the valence band's top"}, "ground_state": {"method": "r²SCAN", "program": "dft", "energy_above_hull_meV_per_atom": 9, "magnetic_order": "none"}, "notes_on_the_results": {"notes": ["The same calculation in plain r²SCAN gives 528.97 eV. Part of that difference is the core's own, and alike in all of the element's crystals.", "The remaining notes are on the crystal's structure and ground state.", "The crystal lies 9 meV per atom above another structure of this formula, a measured one (COD 2300450) in space group P6_3mc."]}, "run_times": {"this_property": ["HSE06 single point (2 atoms, 432 k-points): 6 s on 16 vCPUs (AMD EPYC).", "r²SCAN DFPT permittivity and Born charges with their ground state (2 atoms, 11×11×11 k-mesh, 11×11×11 k-mesh for the density and further k-points of its own for the field's response): 15 s on 4 vCPUs (AMD EPYC).", "pydefect, image-charge correction: 1 s on 4 vCPUs (AMD EPYC).", "HSE06 ΔSCF core-level binding energy from a ground state and a spin-polarised core-hole run (54 atoms, 16 k-points): 8.5 min on 16 vCPUs (AMD EPYC).", "r²SCAN single point (2 atoms, 432 k-points): 4 s on 4 vCPUs (AMD EPYC).", "r²SCAN ΔSCF core-level binding energy from a ground state and a spin-polarised core-hole run (54 atoms, 16 k-points): 34 s on 16 vCPUs (AMD EPYC).", "Together these used 2.5 vCPU-hours."]}}